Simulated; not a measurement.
{"formula": "RbPd2F5", "space_group": "Imma", "property": "magnetic ground state among collinear orders", "method": {"name": "r²SCAN", "program": "dft", "known_error": "On insulators without a U in our tests, it told rightly whether a magnet has a net moment or is an antiferromagnet in 124 of 135, missed measured ordered moments by 0.4 μB on average, and gave an order to 9 of 22 that really have none. Its competing phases and elements may have used one too. Put on one zero, their energies agreed within 0.13 meV per atom in nine of ten, but about one magnetic run in fifty ended in another state."}, "notes": ["The moments are spins alone, and a site's is that within a sphere whose radius is about 0.4 of its atom's shortest bond.", "A label such as Pd1 counts that element's sites, in the structure's order."], "caution": "Some of these results are doubtful; see the notes after them.", "structure": {"cell": {"a": 6.306, "b": 7.747, "c": 10.636}, "sites": [["Rb", "4e", 0, 0.25, 0.6007], ["Pd", "4a", 0, 0, 0], ["Pd", "4c", 0.25, 0.25, 0.25], ["F", "4e", 0, 0.25, 0.9098], ["F", "16j", 0.2341, 0.0705, 0.381]], "relaxed_in": "r²SCAN", "starting_structure": "a calculated one from the Materials Project"}, "values": {"magnetic_order": "antiferromagnetic", "kind_of_order_is_decided_in_this_method": true, "net_moment_μB_per_formula_unit": 0.0, "site_moments_μB": {"Pd1": [1.36, -1.36], "F2": [0.07, -0.07]}, "list_of_orders": [{"order": "the ground state's order (spins opposed in all of the Pd1–Pd1 pairs at 3.85 Å and all at 6.19 Å)", "energy_meV_per_magnetic_atom": -13.9}, {"order": "spins opposed in all of the Pd1–Pd1 pairs at 3.85 Å and half at 6.19 Å", "energy_meV_per_magnetic_atom": -12.2}, {"order": "spins opposed in all of the Pd1–Pd1 pairs at 3.85 Å and none at 6.19 Å", "energy_meV_per_magnetic_atom": -7.8}, {"order": "spins opposed in half of the Pd1–Pd1 pairs at 3.85 Å and half at 6.19 Å", "energy_meV_per_magnetic_atom": -5.1}, {"order": "parallel spins", "energy_meV_per_magnetic_atom": 0}]}, "ground_state": {"method": "r²SCAN", "program": "dft", "energy_above_hull_meV_per_atom": 4}, "notes_on_the_results": {"notes": ["By their coarse meshes of k-points, the list's energies can be several meV off.", "Spins are opposed in all of the Pd1–Pd1 pairs at 3.87 Å. The spins form alternating (011) layers, 3.1 Å apart.", "This is the lowest state found from eight collinear starts. The list's distances and energies, per magnetic atom, are from rougher runs with fewer k-points, on the structure relaxed from parallel spins. With the two compared states relaxed and with the full k-points, this state lies 16.3 meV per magnetic atom below parallel spins. The list leaves out further states, from +1.6 up. The atoms that count as magnetic here are half of the Pd.", "Without a U, the gap in r²SCAN of a compound with moments on an open d shell can be several times too narrow."]}}